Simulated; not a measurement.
{"formula": "SrPd2AlSn", "space_group": "P4/nmm", "property": "Bader charges", "method": {"name": "r²SCAN, with Bader's analysis of the density", "program": "our DFT code", "known_error": "In our tests on over 100 crystals, our DFT code's and VASP's mean charges of an element differed by 0.01 e in the median, and by about 0.3 e at most, in perchlorates, where our DFT code's match a calculation with all the electrons."}, "notes": ["Sites are numbered by element in the order of the structure's list, and are given only where an element's atoms differ by 0.05 e or more.", "A Bader charge is not an oxidation state: in a salt it's usually smaller, and in an alloy it also counts how the atoms share the space.", "Our own script averages the atoms' charges, and gives any maximum of the density on a bond between two like atoms of a non-metal or metalloid to those atoms.", "Electrons between the atoms, as in an electride, count as an atom's unless the density has a maximum there.", "The values leave out spin–orbit coupling."], "values": {"mean_charges_e": {"Sr": 1.41, "Pd": -1.45, "Al": 1.38, "Sn": 0.12}, "charges_of_unlike_sites_e": {"Pd1": -0.74, "Pd2": -2.16}, "mean_basin_volumes_Å3": {"Sr": 19.0, "Pd": 27.1, "Al": 11.5, "Sn": 23.9}}, "structure": {"origin_choice": 2, "cell": {"a": 4.531, "c": 10.577}, "sites": [["Sr", "2c", 0.25, 0.25, 0.2495], ["Pd", "2a", 0.75, 0.25, 0], ["Pd", "2c", 0.25, 0.25, 0.6103], ["Al", "2b", 0.75, 0.25, 0.5], ["Sn", "2c", 0.25, 0.25, 0.8663]], "relaxed_in": "r²SCAN", "starting_structure": "a calculated one from the Open Quantum Materials Database"}, "ground_state": {"method": "r²SCAN", "program": "our DFT code", "energy_above_hull_meV_per_atom": 108, "magnetic_order": "none"}, "run_times": {"this_property": ["Our DFT code, r²SCAN single point with Bader charges (10 atoms, 384 k-points): 40 s on 4 vCPUs (Intel Xeon)."]}}